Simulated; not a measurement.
{"formula": "SrUP2S8", "space_group": "P4_2/mbc", "property": "a calculation that gave no result", "of": {"calculation": "harmonic phonons", "settings": {"functional": "r2SCAN", "listed": true}}, "method": {"name": "harmonic phonons, for the crystal as relaxed in r²SCAN+rVV10", "program": "dft"}, "notes": ["The remaining notes are on the crystal's structure and ground state.", "A partly filled 5f shell has several states in r²SCAN, and a calculation can end in one that is up to 0.1 eV per atom above the lowest, with another gap and another ranking of the magnetic orders.", "The ground state's moments on uranium are the spins alone, without the orbital moments that spin–orbit coupling brings. The real moments on uranium, and their order, may be quite different, or they may vanish.", "r²SCAN puts the filled 5f levels of uranium too high and the empty ones too low, so the real gap may be much wider than r²SCAN's.", "With spin–orbit coupling a gap in r²SCAN+rVV10 is usually too narrow, so it needn't be nearer the real one than the gap without.", "r²SCAN+rVV10 can choose the wrong magnetic order, or give one to a crystal that really has none."], "caution": "The crystal's structure or ground state is in some doubt; see the notes after the results.", "structure": {"cell": {"a": 11.01, "c": 9.586}, "sites": [["Sr", "4d", 0, 0.5, 0.25], ["U", "4b", 0, 0, 0.25], ["P", "8h", 0.0359, 0.2376, 0], ["S", "8h", 0.136, 0.0793, 0], ["S", "8h", 0.1369, 0.389, 0], ["S", "16i", 0.0707, 0.7684, 0.1754]], "relaxed_in": "r²SCAN+rVV10", "starting_structure": "a calculated one from the Materials Project"}, "ground_state": {"method": "r²SCAN+rVV10", "program": "dft", "energy_above_hull_meV_per_atom": 0, "magnetic_order": "ferromagnetic", "kind_of_order_is_decided_in_this_method": false}, "notes_on_the_results": {"notes": ["No spectrum is given, since one of its calculations didn't finish.", "The remaining notes are on the crystal's structure and ground state.", "The magnetic order is undecided, since the lowest states are too close to rank with confidence.", "Relaxing the crystal in its magnetic order failed or led to another order, so its structure is not its own minimum.", "A distortion to a lower symmetry shifts atoms by up to 0.02 Å, which is averaged out in the structure that is given.", "The ground state's band edges weren't searched for again with spin–orbit coupling, so its gap with that may be too wide."]}, "run_times": {"this_calculation": ["r²SCAN+rVV10 single point, with its SCF unconverged (96 atoms, 32 k-points, spin-polarised): 1.7 h on 16 vCPUs (AMD EPYC).", "r²SCAN+rVV10 single point, with its SCF unconverged, 75 runs (spin-polarised): from 83 min (96 atoms, 32 k-points) to 5.5 h (192 atoms, 16 k-points) on 32 vCPUs, summing to 134 h.", "r²SCAN+rVV10 single point (96 atoms, 32 k-points, spin-polarised): 1.7 h on 16 vCPUs (AMD EPYC).", "r²SCAN+rVV10 single point (96 atoms, 32 k-points, spin-polarised): 2.9 h on 32 vCPUs (AMD EPYC).", "r²SCAN+rVV10 single point, out of memory (192 atoms, 16 k-points, spin-polarised): 14 s on 32 vCPUs (AMD EPYC).", "Together these used 4437 vCPU-hours."]}}